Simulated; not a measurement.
{"formula": "Na3Si17", "space_group": "Fd-3m", "property": "sound speeds, the Debye temperature, and rough estimates of the thermal conductivity", "method": {"name": "Christoffel's equation for sound, starting from the crystal as relaxed in SCAN", "program": "VASP 6.6.1", "in_general": "The elastic constants, from strained cells in the ground state's own method, give the speeds and the Debye temperature. Cahill's model gives the conductivity of a glass, and Slack's formula a rough one for the crystal, with no scattering calculated and the anharmonicity guessed from Poisson's ratio. In our test on 51 measured crystals, with r²SCAN's elastic constants, Slack's was typically off by a factor of 2.6, either way. The ground state's own program gives the stresses. Our own scripts fit the elastic constants to them, and apply the published formulas."}, "caution": "Some of these results are doubtful; see the notes after them.", "structure": {"origin_choice": 2, "cell": {"a": 14.664}, "sites": [["Na", "8a", 0.125, 0.125, 0.125], ["Na", "16d", 0.5, 0.5, 0.5], ["Si", "8b", 0.375, 0.375, 0.375], ["Si", "32e", 0.2822, 0.2822, 0.2822], ["Si", "96g", 0.0674, 0.0674, 0.8711]], "relaxed_in": "SCAN", "starting_structure": "a measured one from the Crystallography Open Database"}, "values": {"longitudinal_sound_speed_of_a_polycrystal_in_km/s": null, "shear_sound_speed_of_a_polycrystal_in_km/s": null, "Debye_mean_of_the_sound_speeds_in_km/s": null, "highest_sound_speed_in_any_direction_in_km/s": null, "lowest_sound_speed_in_any_direction_in_km/s": null, "acoustic_impedance_of_a_polycrystal_in_MRayl": null, "Debye_temperature_from_the_elastic_constants_in_K": null, "least_lattice_thermal_conductivity_at_300_K_by_Cahill's_model_in_W/(m_K)": null, "lattice_thermal_conductivity_at_300_K_by_Slack's_formula_in_W/(m_K)": null}, "notes_on_the_results": {"notes": ["Sound, from the elastic constants by VASP's SCAN: there are no speeds to give.", "Stiffness: a strain of about 2% moves atoms by up to 0.50 Å, too far for the stresses to be taken as linear in it, so there are no reliable elastic constants. The crystal is very soft along that motion, or unstable. Atoms of the site Na1 move furthest, one of them roughly along b, under the strain ε₂ = +2%, ε₅ = −3%.", "A linear fit to the stresses all the same gives, in GPa, C₁₁ = 151, C₁₂ = 48.9, C₄₄ = 51.3 (atoms relaxed under strains of about 2%). Hill's mean of those gives a bulk modulus of 83.0 GPa and a shear modulus of 51.3 GPa. These numbers may be far off, and don't count as results."]}, "run_times": {"this_calculation": ["The learned potential PET-OMat, finite-difference Hessian to precondition DFT's relaxation, 2 runs (40 atoms): 12 to 13 s each on 4 vCPUs (Intel Xeon).", "VASP, SCAN relaxation in a fixed cell for the elastic constants, 2 runs (40 atoms, 6×6×6 k-mesh): 87 min (7 steps) and 3.5 h (17 steps) on 32 vCPUs (AMD EPYC).", "Together these used 158 vCPU-hours."]}}